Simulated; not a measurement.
{"material": "A free film of tetragonal (P4₂/nmc) Hf0.5Zr0.5O2 with (101) faces, 5 layers of cations thick, at its crystal's own lattice, bare", "series": ["A free film of a compound in the phase tetragonal (P4₂/nmc) with (101) faces, 5 layers of cations thick, at its crystal's own lattice, bare. What changes is the compound.", "A free film of Hf0.5Zr0.5O2 with faces that come from the fluorite cube's {111}, 5 layers of cations thick, at its crystal's own lattice, bare. What changes is the phase and its face.", "A free film of Hf0.5Zr0.5O2, about 1.5 nm thick, at its crystal's own lattice, bare. What changes is the phase and its face.", "A free film of tetragonal (P4₂/nmc) Hf0.5Zr0.5O2 with (101) faces, at its crystal's own lattice, bare. What changes is the thickness.", "A free film of tetragonal (P4₂/nmc) Hf0.5Zr0.5O2 with (101) faces, 5 layers of cations thick, bare. What changes is the strain.", "A free film of tetragonal (P4₂/nmc) Hf0.5Zr0.5O2 with (101) faces, 5 layers of cations thick, at its crystal's own lattice, with both faces ended alike. What changes is the ending.", "A free film of tetragonal (P4₂/nmc) Hf0.5Zr0.5O2 with (101) faces, 5 layers of cations thick, at its crystal's own lattice, bare. What changes is the cell, in which a larger one allows more reconstructions."], "method": "Plane-wave PAW DFT in VASP 6.6.1, with static nuclei and a 600 eV cutoff, on a neutral periodic film of Hf10Zr10O40 with 14 Å of vacuum and a dipole correction. It was cut from the crystal's r²SCAN+rVV10 structure (indexed on a cell of 3.580, 3.580 and 5.181 Å at 90.0°, 90.0° and 90.0°), with a face of 7.159 × 7.243 Å at 60.4°. Hf and Zr fill alternate planes, which cross the film. Energies are on a 1×2 k-mesh that is shifted off Γ. Levels are on a 2×2 one with Γ, which can miss a band's edge, and so are HSE06's energies, as differences from r²SCAN+rVV10's. One-shot HSE06 is HSE06's energy and levels on r²SCAN+rVV10's orbitals, without self-consistency. There is no vibrational energy, substrate or electrode. The learned potential PET-MAD, with an electrostatic term of ours, relaxed 502 arrangements of a face on 1 cut between the layers of cations, with the inside held, and then 14 whole films. It also relaxed 7 starts made from the forms that like films take at another thickness or strain, in a smaller cell or in a like compound, or from its own with Hf and Zr exchanged. With steps from PET-MAD, r²SCAN+rVV10 relaxed 6 structures, and this is the lowest that keeps the phase. The others ended +0.00, +0.00, +0.00, +0.00 and -0.19 eV from it. No larger cell was searched, and no other phase unless this film or a like one fell into it. Every atom was free, with no symmetry. The other functionals' values are single points on that structure and on its crystal's. By our own marks, a film keeps its phase if at most a twentieth of its middle layers' bonds break, as few are new, and as vectors they lie within 0.3 Å of the crystal's on average, and keep 40% of the differences between their lengths. A bond that moves by over 1.2 Å counts as broken.", "known_errors": ["r²SCAN+rVV10's bare surface energies, as means over Wulff shapes, against 17 measured on oxides, nearly all by calorimetry on powders: 28% off on average (our mark is 25%), and 7 are too large in size; the changes between them are 79% off (mark 50%), and 37 of 49 go the right way. This missed our marks. The measurements disagree too: monoclinic ZrO2 has 3.45 J/m² by its heat of solution (Radha et al., 2009), and 1.93 by that of adsorbing water (Drazin and Castro, 2015).", "r²SCAN+rVV10's shifts of the outer atoms, against 18 from diffraction on TiO2, Al2O3, MgO and ZnO: 64% off on average (our mark is 40%), and 12 are too large in size; 16 of 18 have the right sign. This missed our marks.", "The crystals' ionisation energies in HSE06, one-shot or self-consistent, against 9 from photoemission on oxides and GaN: 7% off on average (our mark is 10%), and 3 are too large in size; the changes between them are 71% off (mark 50%), and 24 of 27 go the right way. This missed our marks.", "A search with twice the effort, from another seed, found a lower form, by over 0.02 J/m², in 0 of 40 bare films that keep their phase. The largest gain was 0.00 J/m², or 0% of their mean surface energy.", "The records give the forms so found, but a film with no such start may have missed as much.", "In PBEsol, Quantum ESPRESSO's energies for each area differ from VASP's by 1.1% on average, in 82 of our bare films.", "On average over the 306 of our bare Hf0.5Zr0.5O2 films that had both, one-shot HSE06 differs from self-consistent HSE06 by 0.2% in the energy for each area, +0.05 eV (+0.6%) in the ionisation energy and +0.13 eV (+2.4%) in the gap."], "doubts": ["Some of these results are doubtful; see the notes after them."], "thickness_at_the_crystal's_density_nm": 1.47, "r²SCAN+rVV10_phase": "Of the 64 bonds that its middle has as cut, it has broken 0, and it has made 0 new. As vectors they lie 0.04 Å from the crystal's, and have 90% of the differences between their lengths. The coordination there is 6.9. So it keeps its phase. It is only metastable, as another film that was found lies 0.19 eV a cell (9 meV per cation) lower in r²SCAN+rVV10, at the same lattice. Of the 64 bonds that that one's middle has as cut, it has broken 8, and it has made 0 new. As vectors they lie 0.48 Å from the crystal's, and have 120% of the differences between their lengths. The coordination there is 6.6. So it has left its phase, as it was cut. Of the compound's crystals that we calculated, each turned and strained to fit, the nearest to its middle is polar orthorhombic (Pca2₁), with the atoms a root-mean-square 0.07 Å off, and the next is tetragonal (P4₂/nmc), at 0.36 Å.", "energies": {"about": "The film's energy over that of its crystal, for the area of its two faces, so it's their mean.", "surface_energy_J_per_m2": {"r²SCAN+rVV10": 1.507, "r²SCAN": 1.276, "PBEsol": 1.217, "LDA": 1.444, "one-shot HSE06": 1.18, "spread_as_percent_of_the_main_value": 22}, "the_compound's_usual_phase": "monoclinic (P2₁/c)", "the_film's_energy_over_that_phase's_crystal_meV_per_cation": {"r²SCAN+rVV10": 519.0, "r²SCAN": 473.2, "PBEsol": 449.1, "LDA": 491.0, "one-shot HSE06": 457.9}, "its_own_crystal's_part_of_that_meV_per_cation": {"r²SCAN+rVV10": 94.9, "r²SCAN": 114.1, "PBEsol": 106.6, "LDA": 84.7, "one-shot HSE06": 125.9}}, "r²SCAN+rVV10_stress": {"about": "The film's stress beyond its crystal's, as the mean of its two faces. It's positive where a face would shrink, and x is along the cell's first axis.", "surface_stress_N_per_m": {"xx": 5.76, "yy": 4.88, "xy": 0.02}}, "levels_eV": {"the_top's_vacuum_over_the_bottom's": {"r²SCAN+rVV10": -0.02, "r²SCAN": -0.02, "PBEsol": -0.02, "LDA": -0.01}, "about_the_edges": "Against the vacuum beside each face. The film's own edges are its last filled and first empty levels, wherever in the film they lie. The crystal's edges are those of the bulk, placed by the mean potential at the middle layers' cations, so they leave out surface states and confinement.", "the_film's_own_edges": {"r²SCAN+rVV10": {"top": {"ionisation_energy": 7.13, "electron_affinity": 2.75}, "bottom": {"ionisation_energy": 7.15, "electron_affinity": 2.77}, "gap": 4.38}, "one-shot HSE06": {"top": {"ionisation_energy": 7.87, "electron_affinity": 2.24}, "bottom": {"ionisation_energy": 7.9, "electron_affinity": 2.26}, "gap": 5.63}}, "the_crystal's_edges": {"r²SCAN+rVV10": {"top": {"ionisation_energy": 7.63, "electron_affinity": 2.81}, "bottom": {"ionisation_energy": 7.66, "electron_affinity": 2.83}, "gap": 4.82}, "one-shot HSE06": {"top": {"ionisation_energy": 8.33, "electron_affinity": 2.3}, "bottom": {"ionisation_energy": 8.36, "electron_affinity": 2.32}, "gap": 6.03}}}, "r²SCAN+rVV10_structure": {"about": "Coordinations are Hoppe's effective ones, with their weighted bond lengths. An anion's charge is Bader's, with its hydrogens'. A face's anions are those down to 1.2 Å under its outer layer of cations.", "space_group_within_0.05_A": "Pm", "its_cut_leaves_two_like_faces": true, "the_crystal": {"coordination": 6.7, "bond_A": 2.15, "bader_charge_e": 2.68, "anions": ["8 O on 4 cations at 2.22 Å, -1.34 e"]}, "layers_of_cations_from_the_top": {"coordination": [6.1, 7.0, 6.9, 7.0, 6.1], "bond_A": [2.158, 2.157, 2.157, 2.156, 2.159], "bader_charge_e": [2.67, 2.69, 2.69, 2.69, 2.67]}, "spacings_between_them_A": [2.888, 2.937, 2.937, 2.894], "their_changes_from_the_crystal's_percent": [-1.9, -0.3, -0.3, -1.7], "each_face's_anions_and_any_foreign_ones_inside": {"top": ["4 O on 3 cations at 2.23 Å, -1.34 e", "4 O on 4 cations at 2.20 Å, -1.33 e"], "bottom": ["4 O on 3 cations at 2.23 Å, -1.34 e", "4 O on 4 cations at 2.20 Å, -1.34 e"]}, "cell_A": [[7.159, 0.0, 0.0], [3.58, 6.297, 0.0], [0.0, 0.0, 27.4]], "fractional_positions": {"O": "0.4451 0.6067 0.7445; 0.9451 0.6067 0.7445; 0.9677 0.0626 0.7375; 0.4677 0.0626 0.7375; 0.1079 0.2826 0.6896; 0.6079 0.2826 0.6896; 0.6381 0.7213 0.6810; 0.1381 0.7213 0.6810; 0.7785 0.9407 0.6387; 0.2785 0.9407 0.6387; 0.3062 0.3859 0.6301; 0.8062 0.3859 0.6301; 0.4446 0.6090 0.5852; 0.9446 0.6090 0.5852; 0.9751 0.0478 0.5753; 0.4751 0.0478 0.5753; 0.1135 0.2712 0.5317; 0.6135 0.2712 0.5317; 0.6439 0.7107 0.5220; 0.1439 0.7107 0.5220; 0.7809 0.9369 0.4786; 0.2809 0.9369 0.4786; 0.3130 0.3724 0.4677; 0.8130 0.3725 0.4677; 0.4513 0.5957 0.4242; 0.9514 0.5957 0.4242; 0.9800 0.0389 0.4153; 0.4800 0.0389 0.4152; 0.6183 0.2626 0.3700; 0.1183 0.2626 0.3700; 0.6480 0.7027 0.3611; 0.1481 0.7027 0.3611; 0.7878 0.9231 0.3189; 0.2878 0.9231 0.3188; 0.3164 0.3663 0.3099; 0.8164 0.3663 0.3099; 0.9544 0.5902 0.2623; 0.4544 0.5902 0.2623; 0.9818 0.0353 0.2555; 0.4818 0.0353 0.2555", "Zr": "0.7949 0.9079 0.7150; 0.2949 0.9079 0.7150; 0.1285 0.2413 0.6082; 0.6285 0.2413 0.6082; 0.4642 0.5701 0.5005; 0.9642 0.5701 0.5005; 0.8008 0.8974 0.3940; 0.3008 0.8974 0.3940; 0.1389 0.2211 0.2887; 0.6389 0.2211 0.2887", "Hf": "0.7880 0.4229 0.7101; 0.2880 0.4229 0.7101; 0.6249 0.7485 0.6060; 0.1249 0.7485 0.6060; 0.9615 0.0758 0.4994; 0.4615 0.0758 0.4994; 0.2978 0.4035 0.3916; 0.7978 0.4035 0.3916; 0.6316 0.7358 0.2856; 0.1316 0.7358 0.2856"}}, "notes_on_the_results": {"doubts": ["No barrier towards the lower film was calculated, so this one may only rest on a shoulder on the way there."]}, "run_times": ["a crystal's r²SCAN+rVV10 relaxation in VASP, with steps from PET-MAD, 5 runs (12 to 24 atoms): 246 to 776 s each on 16 vCPUs (AMD EPYC, Intel Xeon).", "a search of the faces with the learned potential PET-MAD, 2 runs (60 atoms): 301 to 515 s each on 16 vCPUs (AMD EPYC, Intel Xeon).", "a film's r²SCAN+rVV10 relaxation in VASP, with steps from PET-MAD, 6 runs (60 atoms): 713 to 1,944 s each on 16 vCPUs (AMD EPYC, Intel Xeon).", "relaxations with the learned potential PET-MAD (60 atoms): 79 s on 8 vCPUs (Intel Xeon).", "a film's single points in VASP, in r²SCAN+rVV10, r²SCAN, PBEsol and the LDA, with Bader's charges by critic2 (60 atoms): 989 s on 16 vCPUs (AMD EPYC).", "a film's one-shot HSE06 single point in VASP, after one in r²SCAN+rVV10 (60 atoms): 1,426 s on 16 vCPUs (AMD EPYC).", "a crystal's single points in VASP, in r²SCAN+rVV10, r²SCAN, PBEsol and the LDA, with Bader's charges by critic2 (12 atoms): 261 s on 8 vCPUs (AMD EPYC).", "a crystal's one-shot HSE06 single point in VASP, after one in r²SCAN+rVV10, 3 runs (12 atoms): 203 to 313 s each on 8 vCPUs (AMD EPYC).", "a crystal's single points in VASP, in r²SCAN+rVV10, r²SCAN, PBEsol and the LDA, with Bader's charges by critic2, 2 runs (12 atoms): 192 to 322 s each on 16 vCPUs (AMD EPYC)."]}